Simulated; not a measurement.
{"formula": "NaI2", "space_group": "C2/c", "property": "relaxed structure and formation energy", "method": {"name": "r²SCAN+rVV10", "program": "dft"}, "notes": ["A learned potential took the relaxation's first steps, and DFT finished it. No distortion of lower symmetry was looked for, except any that an order of spins or orbitals brings, so the crystal may be unstable against one.", "The values with spin–orbit coupling rest on a further run, with no atom moved. All the others leave it out.", "The hull is built from a list of measured and predicted phases of these elements, in the same method. Most of those were relaxed by a learned potential and then loosely by DFT, which in a few left the potential's cell as it was.", "The states at the Fermi level are averaged over about 0.1 eV.", "The formation energy is relative to bcc Na and solid I₂.", "Our list of phases has no other structure of this formula, so none was compared."], "caution": "Some of these results are doubtful; see the notes after them.", "structure": {"cell": {"a": 12.149, "b": 4.506, "c": 8.641, "beta": 111.35}, "sites": [["Na", "4e", 0, 0.1141, 0.25], ["I", "8f", 0.1294, 0.3759, 0.0101]], "relaxed_in": "r²SCAN+rVV10", "before_relaxation": {"source": "a calculated one from the Alexandria database", "space_group": "C2/c", "cell": {"a": 12.174, "b": 4.67, "c": 8.956, "beta": 108.72}, "sites": [["Na", "4e", 0, 0.1176, 0.25], ["I", "8f", 0.1259, 0.3702, 0.0015]]}}, "values": {"formation_energy_eV_per_atom": -0.904, "energy_above_hull_meV_per_atom": 78, "cohesive_energy_eV_per_atom": 2.25, "band_gap_eV": 0.0, "states_at_fermi_level_per_eV_per_atom": 0.16, "unenhanced_sommerfeld_coefficient_mJ_per_K2_per_mol_of_atoms": 0.37, "density_g_per_cm3": 4.17, "volume_Å3_per_atom": 36.72, "magnetic_order": "none", "formation_energy_with_spin_orbit_eV_per_atom": -0.895, "band_gap_with_spin_orbit_eV": 0.0, "states_at_fermi_level_with_spin_orbit_per_eV_per_atom": 0.16, "dimensions_of_bonding": 3, "is_polar": false, "nearest_neighbours_Å": {"Na–I": 3.13}, "neighbours": {"Na": "6 I (2 at 3.13, 2 at 3.20 and 2 at 3.24 Å)", "I": "3 Na (1 at 3.13, 1 at 3.20 and 1 at 3.24 Å) and 2 I at 3.21 and 3.28 Å"}, "lowest_mixture_of_other_formulas": [{"formula": "NaI", "space_group": "Fm-3m", "share_of_atoms": 0.667, "formation_energy_eV_per_atom": -1.472, "structure_is_from": "the Materials Project"}, {"formula": "I2", "share_of_atoms": 0.333}], "energy_above_that_mixture_meV_per_atom": 78}, "notes_on_the_results": {"notes": ["Through its 6 I, Na shares edges with 6 Na.", "The relaxed crystal is itself among the listed phases, one from Alexandria.", "No moments survive from a start with parallel spins. The first, coarse run had moments, which died in the relaxation.", "In our runs, under 1% of the halogen-rich crystals that began from a measured structure were metals without moments. So the real crystal may distort, split its valences or take moments, and have a gap, though HSE06 seldom opened one in such a metal's own structure."], "on_the_method": {"known_error": "On compounds with a large volume per atom in our tests, it missed measured formation enthalpies by 0.06 eV per atom and volumes by 1.7% on average. Its competing phases and elements may have used any of our builds. Put on one zero, their energies agreed within 0.13 meV per atom in nine of ten, but about one magnetic run in fifty ended in another state."}}, "run_times": {"relaxation_and_ground_state": ["The learned potential PET-MAD, first guess at the structure, which DFT may not use (6 atoms): 11 s on 4 vCPUs (AMD EPYC).", "r²SCAN+rVV10 single point, 3 runs (6 atoms): from 10 s (100 k-points, light settings) to 19 s (100 k-points, spin-polarised, light settings) on 4 vCPUs (Intel Xeon), summing to 41 s.", "r²SCAN+rVV10 relaxation, 3 runs (6 atoms): from 21 s (450 k-points, 5 steps) to 39 s (192 k-points, spin-polarised, 7 steps) on 16 vCPUs (Intel Xeon), summing to 83 s.", "r²SCAN+rVV10 single point with band energies (6 atoms, 240 k-points, bands at 282 k-points): 12 s on 16 vCPUs (Intel Xeon).", "r²SCAN+rVV10 single point with density of states (6 atoms, 100 k-points, 800-point k-mesh for the density of states): 5 s on 16 vCPUs (AMD EPYC).", "r²SCAN+rVV10+SOC single point with density of states (6 atoms, 100 k-points, 800-point k-mesh for the density of states): 31 s on 16 vCPUs (Intel Xeon).", "Together these used 38 vCPU-minutes."]}}